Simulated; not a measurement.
{"formula": "Cr3PdB3", "space_group": "Cmcm", "property": "magnetic ground state among collinear orders", "method": {"name": "r²SCAN", "program": "dft", "known_error": "On metals of V to Ni other than oxides and halides in our tests, it told rightly whether a magnet has a net moment or is an antiferromagnet in 82 of 96, made strong magnets' net moments 14% too large on average, and gave moments to 13 of 22 that have no magnetic order. Its competing phases and elements may have used any of our builds. Put on one zero, their energies agreed within 0.13 meV per atom in nine of ten, but about one magnetic run in fifty ended in another state."}, "notes": ["The moments are spins alone, and a site's is that within a sphere whose radius is about 0.4 of its atom's shortest bond.", "A label such as Cr1 counts that element's sites, in the structure's order.", "r²SCAN puts the magnetic metals Cr, Fe and Co too low in energy beside many of their compounds, so one that has been made can seem unstable, most of all where that element is among its competing phases.", "Plain r²SCAN's moments in the antiferromagnetic metals that we tested were about right where the measured ones are large, but 1 to 2 μB too high where those are about 2 μB or less. Plain r²SCAN also gives moments, small or large, to many metals that have no magnetic order."], "caution": "Some of these results are doubtful; see the notes after them.", "structure": {"cell": {"a": 3.176, "b": 8.191, "c": 10.811}, "sites": [["Cr", "4c", 0, 0.0037, 0.25], ["Cr", "8f", 0, 0.2906, 0.1189], ["Pd", "4a", 0, 0, 0], ["B", "4c", 0, 0.7155, 0.25], ["B", "8f", 0, 0.4038, 0.6168]], "relaxed_in": "r²SCAN", "starting_structure": "a guess, made by putting other elements into a known structure and scaling its cell"}, "values": {"magnetic_order": "antiferromagnetic", "kind_of_order_is_decided_in_this_method": true, "net_moment_μB_per_formula_unit": 0.0, "site_moments_μB": {"Cr1": [2.05, -2.05], "Cr2": [2.31, -2.31], "B1": [0.04, -0.04]}, "list_of_orders": [{"order": "the ground state's order (spins opposed in all of the Cr1–Cr2 pairs at 2.70 Å, all at 2.74 Å, none of the Cr2–Cr2 pairs at 2.79 Å and all at 3.12 Å)", "energy_meV_per_magnetic_atom": -63}, {"order": "spins opposed in all of the Cr1–Cr2 pairs at 2.70 Å, all at 2.74 Å, none of the Cr2–Cr2 pairs at 2.79 Å and none at 3.12 Å", "energy_meV_per_magnetic_atom": 0}, {"order": "spins opposed in all of the Cr1–Cr2 pairs at 2.70 Å, all at 2.74 Å, half of the Cr2–Cr2 pairs at 2.79 Å and half at 3.12 Å (2.0 to 2.3 μB on only 5/6 of the Cr)", "energy_meV_per_magnetic_atom": 3.0}]}, "ground_state": {"method": "r²SCAN", "program": "dft", "energy_above_hull_meV_per_atom": 191}, "notes_on_the_results": {"notes": ["By their coarse meshes of k-points, the list's energies can be several meV off.", "Spins are opposed in all of the Cr1–Cr2 pairs at 2.75 Å and in none of the Cr2–Cr2 pairs at 2.83 Å. The spins form alternating (001) layers, 1.4 to 2.6 Å apart.", "This is the lowest state found from 27 collinear starts. The list's distances and energies, per Cr, are from rougher runs with fewer k-points, on the structure relaxed from parallel spins. With the two compared states relaxed and with the full k-points, this state lies 73 meV per Cr below the state that parallel spins led to. Some spins of a parallel start turned over by themselves, so there is no relaxed parallel state to compare with. The list leaves out further states, from +39 up."]}}